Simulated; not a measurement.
{"material": "amorphous Al₄₇Si₃₅Ba₁₈ oxide", "nominal_atomic_percent": {"Al": 18.18, "Ba": 6.96, "O": 61.32, "Si": 13.54}, "how_its_cells_were_made": "The learned potential PET-MAD-S 1.6 cooled 6 melts of about 100 atoms (starting temperature 4000 to 4400 K) at 89 to 96 K/ps, with its pressure corrected to DFT's, to 45% of their starting temperature, and then to 300 K in a few ps. VASP, in r²SCAN+rVV10 without spin, then relaxed each glass's atoms and volume at 0 K. Springs kept the hot anions from pairing. So fast a quench leaves more disorder than a real glass has, and the composition may really crystallise or unmix.", "cell": "Number 1 of 6. One cell's values scatter about the glass's.", "atoms_in_the_cell": {"Al": 18, "Ba": 7, "O": 60, "Si": 13}, "structure": {"method": "A learned potential's quench, last relaxed in r²SCAN+rVV10 by our DFT code.", "cubic_cell_side_angstrom": 11.33, "positions_angstrom": {"Al": [[6.18, 2.92, 8.22], [9.59, 8.88, 4.19], [5.27, 3.02, 10.7], [10.48, 8.24, 10.69], [2.99, 10.53, 3.39], [9.1, 3.38, 6.49], [5.63, 0.97, 1.21], [6.84, 7.71, 4.69], [11.22, 6.89, 2.05], [1.31, 8.17, 3.85], [7.48, 9.04, 10.42], [4.34, 3.99, 1.61], [8.38, 3.8, 9.49], [2.89, 7.12, 6.3], [10.99, 3.86, 2.18], [10.86, 11.07, 0.74], [9.09, 6.6, 6.25], [5.98, 5.47, 3.69]], "Ba": [[6.39, 1.11, 4.62], [2.15, 4.47, 4.46], [5.0, 7.55, 1.17], [3.23, 1.41, 6.99], [3.08, 5.06, 9.24], [9.15, 0.17, 8.85], [2.28, 9.47, 8.85]], "O": [[4.4, 4.55, 11.3], [6.82, 3.26, 9.96], [0.29, 5.14, 8.6], [5.43, 0.97, 10.77], [0.05, 7.69, 9.31], [6.96, 0.23, 2.04], [2.44, 10.23, 1.72], [9.37, 4.09, 2.81], [0.84, 2.8, 9.39], [10.7, 6.78, 6.78], [4.37, 0.62, 2.45], [0.48, 5.35, 2.49], [0.37, 9.51, 0.21], [2.99, 3.0, 2.12], [6.7, 7.56, 9.89], [4.1, 2.42, 4.45], [1.49, 7.85, 2.06], [3.82, 8.9, 3.64], [6.34, 1.13, 8.12], [8.95, 4.92, 5.48], [5.64, 3.68, 6.65], [7.96, 7.06, 7.48], [10.88, 7.88, 3.52], [0.09, 0.74, 4.96], [4.53, 2.94, 9.05], [10.61, 3.05, 7.19], [6.11, 6.1, 5.43], [7.99, 3.29, 7.8], [1.07, 10.76, 7.0], [11.23, 0.32, 2.32], [6.05, 9.18, 5.15], [6.55, 7.01, 3.14], [9.61, 2.69, 9.97], [8.53, 9.72, 3.1], [11.2, 0.79, 10.71], [10.33, 9.77, 5.49], [4.51, 5.21, 2.82], [4.22, 11.02, 8.77], [9.15, 10.86, 0.74], [3.86, 5.68, 6.56], [1.98, 6.98, 4.86], [10.28, 7.17, 0.67], [0.36, 2.77, 3.38], [2.8, 8.35, 11.15], [8.55, 7.69, 4.99], [1.87, 3.62, 7.11], [6.81, 10.42, 9.57], [2.16, 0.9, 3.5], [7.11, 9.23, 0.81], [8.66, 2.54, 5.0], [4.03, 10.93, 5.0], [5.55, 2.73, 1.21], [8.35, 5.52, 9.53], [1.44, 9.85, 4.42], [3.78, 8.6, 6.38], [5.91, 5.73, 8.21], [11.29, 3.21, 0.6], [9.17, 9.12, 10.0], [1.85, 7.06, 7.71], [6.95, 4.05, 3.76]], "Si": [[5.42, 5.28, 6.7], [11.09, 2.42, 10.58], [3.47, 1.84, 3.11], [7.28, 6.5, 8.82], [4.44, 9.36, 5.11], [0.29, 6.7, 8.08], [1.84, 9.0, 0.91], [0.51, 1.2, 3.48], [7.98, 10.31, 1.7], [8.51, 3.93, 4.11], [0.54, 3.63, 7.99], [5.63, 0.18, 9.29], [0.4, 10.58, 5.57]]}}, "density": {"method": "The volume that VASP's r²SCAN+rVV10 gave after the learned potential's quench.", "known_error": "It was 4% from the measured density (root mean square) in 45 oxide glasses and dense films.", "g_per_cm3": 3.17}, "thermal_conductivity": {"method": "Calculated by the harmonic theory of Allen and Feldman, in r²SCAN+rVV10 without spin, by our plane-wave PAW DFT code. That relaxed the cell's atoms again at its volume, to 0.003 eV/Å, and found its force constants by perturbation theory, at 500 eV and Γ. They were interpolated to 4×4×4 wavevectors, with the long-ranged forces of the Born charges. A mode's diffusivity sums its couplings to the others by the heat flux, and we gave that sum's delta function a Gaussian's standard deviation of 1.4 meV, which is four spacings of the lower half of the modes. The modes have Bose–Einstein statistics, and the structure is frozen at every temperature. Anharmonicity, the long free paths of sound waves, any electrons' heat and a film's interfaces are left out.", "known_error": "It usually reads low, and it failed its check on films. For about 55 bulk oxide glasses at room temperature, it gave a median 0.8 of the measured value, and 0.65 to 1.1 for eight in ten. About a quarter of those were measured as diffusivities, which we multiplied by our own heat capacities. For 19 oxide and nitride films the median was 0.8 too, but that range was 0.5 to 1.6, and it predicted the changes between one laboratory's films no better than assuming none. In–Zn and In–Ga–Zn oxides read 0.45 to 0.75, and no oxide of Hf or Zr could be checked. Other temperatures are nearly unchecked, and the cold values can be much lower still, as Si₃N₄'s was at 100 K.", "cautions": ["Some of these results are doubtful; see the notes after them."], "at_300_k_w_per_m_k": 0.709, "along_x_y_and_z_at_300_k_w_per_m_k": [0.675, 0.715, 0.738], "by_temperature_w_per_m_k": {"100 K": 0.356, "150 K": 0.492, "200 K": 0.588, "250 K": 0.657, "300 K": 0.709, "400 K": 0.778, "500 K": 0.82, "600 K": 0.847}, "notes_on_the_results": {"cautions": ["In this cell, some interpolated modes away from Γ are imaginary, and are left out."]}}, "dielectric_response": {"method": "Perturbation theory in r²SCAN+rVV10 by our DFT code, on a shifted 2×2×2 mesh, with the ions' part from the harmonic modes at Γ. One soft mode can dominate that part in a cell.", "known_error": "These weren't themselves checked against measurements. In 356 oxide cells both constants were a median 2% above those of a method in VASP, whose static constant erred by about 25% against measured oxides. That one was 1.6 to 1.8 times too high for five of nine films with much La or Zr, and only 0.4 to 0.6 of the four highest measured constants, those of Nb₂O₅, SrTa₂O₆, LaLuO₃ and a bismuth borate.", "electronic_dielectric_constant": 2.5, "static_dielectric_constant": 11.9, "mean_born_charges_e": {"Al": 2.6, "Ba": 2.59, "O": -1.74, "Si": 3.02}}, "run_times": ["r²SCAN+rVV10 relaxation, perturbation theory with a field and Allen–Feldman sums in our DFT code (98 atoms): 463 s on 16 vCPUs (AMD EPYC)."]}